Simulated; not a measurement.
{"material": "Cr(110) on YTaO₄(010) (M′-fergusonite structure)", "family": "metal films on oxides and halides", "design": {"metal": "Cr(110)", "substrate": "YTaO4(010)"}, "interface": "Cr(110) on YTaO₄(010) (M′-fergusonite structure)", "metal_structure": "bcc", "model": "A clean film on a clean face, at 0 K. It is strained to a common cell with at least six of its atoms to a layer, and never to a smaller one or a multiple of that, even where the two lattices match, so it usually meets the face at many different sites. The work of adhesion is the work to part them, or twice the metal's surface energy if that is less. The contact angle follows from it by the Young–Dupré equation.", "method": "r²SCAN+rVV10 with PAW at 450 eV, in our DFT code. The learned potential PET-MAD searched for the face's reconstruction and the film's placing, and DFT relaxed the lowest that it found, with the ceramic's lower half held and the film's outer layers rigid. There is no dipole correction. Each material's crystal and surface energy, and an insulator's band edges, were calculated once beforehand, and aren't among this design's timed runs.", "check_against_measurements": {"summary": "The work of adhesion was compared with published wetting, mostly read at second hand (Harding 1970, Ogino 1973, Li 1992, Gladkikh 2015, and others). Nearly all is of liquid drops, whose works were divided by 0.78, the median ratio of the liquids' measured tensions to the calculated surface energies. On 46 pairs, changes were 0.73 J/m² off, against 0.84 for predicting none, but changes of substrate alone were no better than predicting none, and Fe, Co and Ni on silica came out about 1 J/m² too low. So the least change is supported only for a change of metal. A single contact angle, fitted to all pairs, does better, at 0.60. Pairs that reacted in the laboratory were left out, though some are allowed here, such as Ti on MgO. The angle was not scored, and the height and the barrier are unchecked. Three pairs that were found later, on Y₂O₃ and BaTiO₃, were missed by 0.4 to 0.6 J/m², and leave those figures nearly as they are. Only 16 of the listed crystals were compared, so the rest are unchecked, as are films of Sb, Bi and compounds.", "properties": {"work of adhesion": {"bar": "missed, with an error in a change of 0.73 J/m² where at most 0.45 was allowed, and 73% of signs right where 80% were needed", "least_change_taken_as_resolved": "0.8 J/m²"}}, "failed": {"a work of adhesion's change between two substrates": "an error in a change of 0.68 J/m², against a bar of 0.45 and 0.60 for predicting no change"}}, "known_limit": "The work to part is the strained film's, while the metal's surface energy is the unstrained one. The contact angle, the cap on the work of adhesion and any interface energy therefore mix the two, and may be biased where the strain changes the film's area by over 5%, as it does in this cell. The size of that bias wasn't calculated.", "warnings": ["This method makes chromium far too magnetic, with 2.4 to 2.8 μB inside test films and a lattice constant of 2.945 Å in our DFT code, and 2.7 μB and 2.950 Å for the crystal in VASP, against a measured 0.62 μB and 2.884 Å (as quoted by Harris-Lee et al. 2021, arXiv:2103.02532). Held nonmagnetic, in cells of other strains, its surface energy was a quarter higher, and its work to part about 0.1 J/m² higher on three oxides and 1.0 higher on one nitride. So its values needn't be real chromium's.", "The pair was screened for reactions by a potential with no spin, which can miss this metal's.", "There is no Hubbard U, and no spin unless the metal is a magnet, so electrons that pass to the oxide's cations are poorly described."], "work_of_adhesion_J_per_m2": 1.57, "work_to_part_J_per_m2": 1.57, "work_to_part_before_sides_relax_J_per_m2": 2.67, "work_to_part_by_PET_MAD_J_per_m2": 1.37, "given_back_as_sides_relax_J_per_m2": {"film": 0.08, "ceramic": 1.02}, "contact_angle_degrees": 120, "metal_surface_energy_J_per_m2": 3.13, "ceramic_surface_energy_mean_of_both_faces_J_per_m2": 1.03, "first_layer_above_highest_ceramic_atom_angstrom": 1.46, "first_layer_to_nearest_ceramic_atom": {"Cr–O": {"least_angstrom": 1.92, "mean_angstrom": 2.13, "film_atoms": 14, "film_atoms_near_the_least": 12, "near_means_within_angstrom": 0.35}, "Cr–Y": {"least_angstrom": 2.88, "mean_angstrom": 3.42, "film_atoms": 14, "film_atoms_near_the_least": 6, "near_means_within_angstrom": 0.35}, "Cr–Ta": {"least_angstrom": 2.81, "mean_angstrom": 3.46, "film_atoms": 14, "film_atoms_near_the_least": 3, "near_means_within_angstrom": 0.35}}, "in_the_top_angstrom_of_a_cell_of_the_bare_face": "2 O and 1 Y", "area_angstrom2": 80.5, "film_principal_strains": [0.0004, -0.063], "angle_as_laid_between_film_shortest_in_plane_bond_and_face_shortest_repeat_degrees": 0.0, "k_mesh": [5, 2, 1], "electron_barrier_with_HSE06_edges_eV": 1.15, "ceramic_HSE06_gap_on_its_mesh_eV": 5.75, "barrier_range_over_the_middle_atoms_eV": 0.55, "barrier_definition": "The bulk's HSE06 conduction edge, lined up on the electrostatic potential at the slab's middle atoms, less the slab's r²SCAN+rVV10 Fermi level. The range is the span of those atoms' line-ups. That span is between single sites of a thin, relaxed slab, and isn't the mean's error. In 173 test designs the innermost atoms alone moved the mean by at most about 0.25 eV.", "bulk_HSE06_and_r2SCAN_edges_seconds_on_16_CPUs": 59, "crystals": ["YTaO₄ is indexed in P2/c, with a = 5.103 Å, b = 5.430 Å, c = 5.291 Å, β = 96.4°, as DFT relaxed it. It started from the Crystallography Open Database's entry 1535553, which PET-MAD relaxed first."], "structure_relaxed_by_PET_MAD": {"cell_angstrom": [[-0.572, 5.071, 0.0], [-15.874, 0.0, 0.0], [0.0, 0.0, 28.667]], "elements": ["O", "O", "O", "O", "O", "O", "Y", "Y", "Y", "Ta", "Ta", "Ta", "O", "O", "O", "O", "O", "O", "O", "O", "O", "O", "O", "O", "Ta", "Ta", "Ta", "Y", "Y", "Y", "O", "O", "O", "O", "O", "O", "O", "O", "O", "O", "O", "O", "Y", "Y", "Y", "Ta", "Ta", "Ta", "O", "O", "O", "O", "O", "O", "O", "O", "O", "O", "O", "O", "Ta", "Ta", "Ta", "Y", "Y", "Y", "O", "O", "O", "O", "O", "O", "Cr", "Cr", "Cr", "Cr", "Cr", "Cr", "Cr", "Cr", "Cr", "Cr", "Cr", "Cr", "Cr", "Cr", "Cr", "Cr", "Cr", "Cr", "Cr", "Cr", "Cr", "Cr", "Cr", "Cr", "Cr", "Cr", "Cr", "Cr", "Cr", "Cr", "Cr", "Cr", "Cr", "Cr", "Cr", "Cr", "Cr", "Cr", "Cr", "Cr", "Cr", "Cr", "Cr", "Cr", "Cr", "Cr", "Cr", "Cr", "Cr", "Cr", "Cr", "Cr", "Cr", "Cr", "Cr", "Cr"], "positions_angstrom": [[-2.578, 1.443, 5.5], [-7.869, 1.443, 5.5], [-13.16, 1.443, 5.5], [-0.64, 3.627, 5.5], [-5.931, 3.627, 5.5], [-11.222, 3.627, 5.5], [-4.54, 5.07, 6.436], [-9.831, 5.07, 6.436], [-15.122, 5.07, 6.436], [-1.609, 2.535, 6.614], [-6.9, 2.535, 6.614], [-12.191, 2.535, 6.614], [-0.216, 1.318, 7.355], [-5.508, 1.318, 7.355], [-10.799, 1.318, 7.355], [-3.001, 3.753, 7.354], [-8.292, 3.753, 7.354], [-13.583, 3.753, 7.354], [-5.664, 3.702, 8.155], [-10.955, 3.702, 8.155], [-16.246, 3.702, 8.155], [-2.845, 1.368, 8.156], [-8.136, 1.368, 8.156], [-13.427, 1.368, 8.156], [-4.254, 2.535, 8.85], [-9.545, 2.535, 8.85], [-14.837, 2.535, 8.85], [-1.894, 5.07, 9.198], [-7.186, 5.07, 9.198], [-12.477, 5.07, 9.198], [-3.592, 3.793, 10.042], [-8.883, 3.793, 10.042], [-14.174, 3.793, 10.042], [-4.917, 1.277, 10.042], [-10.208, 1.277, 10.042], [-15.499, 1.277, 10.042], [-2.306, 1.268, 11.023], [-7.504, 1.245, 10.996], [-12.812, 1.273, 10.941], [-0.991, 3.818, 10.962], [-6.269, 3.788, 11.095], [-11.533, 3.82, 10.954], [-4.561, 5.051, 11.826], [-9.814, 5.085, 11.754], [-15.122, 5.081, 11.686], [-1.69, 2.588, 12.15], [-6.874, 2.455, 12.241], [-12.148, 2.533, 12.118], [-0.187, 1.436, 12.819], [-5.459, 1.329, 13.026], [-10.753, 1.418, 12.959], [-3.06, 3.714, 12.98], [-8.368, 3.624, 12.953], [-13.578, 3.711, 12.884], [-5.64, 3.679, 13.745], [-10.931, 3.799, 13.541], [-16.205, 3.79, 13.512], [-2.869, 1.363, 13.7], [-8.204, 1.257, 13.556], [-13.41, 1.327, 13.486], [-4.27, 2.485, 14.613], [-9.577, 2.592, 14.365], [-14.824, 2.541, 14.132], [-1.83, 5.154, 14.485], [-7.298, 4.937, 14.498], [-12.481, 5.049, 14.52], [-3.027, 3.698, 15.712], [-8.033, 2.866, 15.664], [-14.176, 3.597, 15.588], [-5.585, 1.354, 15.713], [-10.402, 1.404, 15.684], [-15.407, 1.244, 15.337], [-4.455, 3.792, 17.134], [-6.263, 0.176, 17.276], [-8.73, 1.468, 17.031], [-11.073, 3.002, 17.028], [-13.574, 4.507, 17.246], [-15.599, 0.792, 17.177], [-2.197, 2.33, 17.061], [-1.776, -0.178, 17.264], [-4.202, 1.247, 17.136], [-6.471, 2.784, 16.978], [-8.934, 4.109, 16.985], [-10.884, 0.33, 17.234], [-13.287, 1.915, 17.202], [-15.762, 3.447, 17.197], [-2.942, 0.496, 19.125], [-5.384, 1.984, 19.108], [-7.826, 3.364, 19.057], [-9.68, -0.274, 19.081], [-12.098, 1.243, 19.08], [-14.545, 2.643, 19.078], [-16.97, 4.075, 19.096], [-3.249, 3.0, 19.089], [-5.689, 4.482, 19.118], [-7.54, 0.86, 19.043], [-9.94, 2.31, 19.01], [-12.399, 3.722, 19.118], [-14.255, 0.126, 19.11], [-16.68, 1.587, 19.101], [-4.459, 3.743, 21.084], [-6.318, 0.121, 21.084], [-8.749, 1.57, 21.084], [-11.18, 3.019, 21.084], [-13.611, 4.467, 21.084], [-15.47, 0.846, 21.084], [-2.028, 2.294, 21.084], [-1.742, -0.241, 21.085], [-4.173, 1.208, 21.085], [-6.604, 2.656, 21.085], [-9.035, 4.105, 21.085], [-10.894, 0.483, 21.085], [-13.325, 1.932, 21.085], [-15.756, 3.381, 21.085], [-2.958, 0.483, 23.167], [-5.388, 1.932, 23.167], [-7.819, 3.381, 23.167], [-9.679, -0.241, 23.167], [-12.11, 1.208, 23.167], [-14.541, 2.656, 23.167], [-16.972, 4.105, 23.167], [-3.243, 3.019, 23.167], [-5.674, 4.467, 23.167], [-7.534, 0.846, 23.167], [-9.965, 2.294, 23.167], [-12.396, 3.743, 23.167], [-14.255, 0.121, 23.167], [-16.686, 1.57, 23.167]]}, "structure_relaxed_by_DFT": {"cell_angstrom": [[-0.572, 5.071, 0.0], [-15.874, 0.0, 0.0], [0.0, 0.0, 28.667]], "elements": ["O", "O", "O", "O", "O", "O", "Y", "Y", "Y", "Ta", "Ta", "Ta", "O", "O", "O", "O", "O", "O", "O", "O", "O", "O", "O", "O", "Ta", "Ta", "Ta", "Y", "Y", "Y", "O", "O", "O", "O", "O", "O", "O", "O", "O", "O", "O", "O", "Y", "Y", "Y", "Ta", "Ta", "Ta", "O", "O", "O", "O", "O", "O", "O", "O", "O", "O", "O", "O", "Ta", "Ta", "Ta", "Y", "Y", "Y", "O", "O", "O", "O", "O", "O", "Cr", "Cr", "Cr", "Cr", "Cr", "Cr", "Cr", "Cr", "Cr", "Cr", "Cr", "Cr", "Cr", "Cr", "Cr", "Cr", "Cr", "Cr", "Cr", "Cr", "Cr", "Cr", "Cr", "Cr", "Cr", "Cr", "Cr", "Cr", "Cr", "Cr", "Cr", "Cr", "Cr", "Cr", "Cr", "Cr", "Cr", "Cr", "Cr", "Cr", "Cr", "Cr", "Cr", "Cr", "Cr", "Cr", "Cr", "Cr", "Cr", "Cr", "Cr", "Cr", "Cr", "Cr", "Cr", "Cr"], "positions_angstrom": [[-2.578, 1.443, 5.5], [-7.869, 1.443, 5.5], [-13.16, 1.443, 5.5], [-0.64, 3.627, 5.5], [-5.931, 3.627, 5.5], [-11.222, 3.627, 5.5], [-4.54, 5.07, 6.436], [-9.831, 5.07, 6.436], [-15.122, 5.07, 6.436], [-1.609, 2.535, 6.614], [-6.9, 2.535, 6.614], [-12.191, 2.535, 6.614], [-0.216, 1.318, 7.355], [-5.508, 1.318, 7.355], [-10.799, 1.318, 7.355], [-3.001, 3.753, 7.354], [-8.292, 3.753, 7.354], [-13.583, 3.753, 7.354], [-5.664, 3.702, 8.155], [-10.955, 3.702, 8.155], [-16.246, 3.702, 8.155], [-2.845, 1.368, 8.156], [-8.136, 1.368, 8.156], [-13.427, 1.368, 8.156], [-4.254, 2.535, 8.85], [-9.545, 2.535, 8.85], [-14.837, 2.535, 8.85], [-1.894, 5.07, 9.198], [-7.186, 5.07, 9.198], [-12.477, 5.07, 9.198], [-3.592, 3.793, 10.042], [-8.883, 3.793, 10.042], [-14.174, 3.793, 10.042], [-4.917, 1.277, 10.042], [-10.208, 1.277, 10.042], [-15.499, 1.277, 10.042], [-2.328, 1.301, 11.024], [-7.518, 1.232, 10.972], [-12.826, 1.266, 10.914], [-0.975, 3.828, 10.933], [-6.25, 3.775, 11.086], [-11.515, 3.796, 10.895], [-4.572, 5.06, 11.848], [-9.811, 5.045, 11.783], [-15.127, 5.111, 11.715], [-1.693, 2.628, 12.156], [-6.882, 2.432, 12.241], [-12.147, 2.545, 12.102], [-0.198, 1.481, 12.796], [-5.483, 1.279, 12.985], [-10.758, 1.362, 12.856], [-3.027, 3.808, 12.934], [-8.366, 3.595, 12.906], [-13.584, 3.732, 12.796], [-5.674, 3.611, 13.783], [-10.977, 3.718, 13.483], [-16.192, 3.868, 13.519], [-2.867, 1.455, 13.73], [-8.182, 1.26, 13.55], [-13.454, 1.317, 13.479], [-4.324, 2.448, 14.639], [-9.623, 2.475, 14.382], [-14.803, 2.603, 14.106], [-1.849, 5.198, 14.498], [-7.368, 4.873, 14.525], [-12.449, 5.067, 14.467], [-3.224, 3.865, 15.692], [-8.228, 2.908, 15.758], [-13.959, 3.578, 15.52], [-5.294, 1.032, 15.569], [-11.121, 1.892, 15.552], [-15.657, 1.584, 15.399], [-4.621, 3.889, 17.241], [-6.412, 0.348, 17.326], [-8.856, 1.677, 17.26], [-11.258, 3.21, 17.139], [-13.743, 4.651, 17.211], [-15.742, 0.95, 17.206], [-2.318, 2.472, 17.118], [-1.96, -0.045, 17.298], [-4.373, 1.443, 17.262], [-6.768, 2.953, 17.208], [-9.118, 4.295, 17.064], [-11.063, 0.655, 17.183], [-13.516, 2.079, 17.236], [-15.969, 3.558, 17.284], [-3.13, 0.671, 19.334], [-5.556, 2.144, 19.35], [-7.982, 3.578, 19.321], [-9.836, -0.067, 19.292], [-12.266, 1.387, 19.298], [-14.705, 2.825, 19.32], [-17.142, 4.274, 19.326], [-3.409, 3.191, 19.34], [-5.827, 4.658, 19.346], [-7.695, 1.032, 19.318], [-10.117, 2.482, 19.289], [-12.544, 3.93, 19.293], [-14.418, 0.3, 19.316], [-16.864, 1.735, 19.313], [-4.622, 3.926, 21.428], [-6.482, 0.304, 21.428], [-8.912, 1.753, 21.428], [-11.343, 3.202, 21.428], [-13.774, 4.651, 21.428], [-15.634, 1.029, 21.428], [-2.191, 2.478, 21.428], [-1.905, -0.058, 21.428], [-4.336, 1.391, 21.428], [-6.767, 2.84, 21.428], [-9.198, 4.288, 21.428], [-11.058, 0.667, 21.428], [-13.488, 2.115, 21.428], [-15.92, 3.564, 21.428], [-3.121, 0.667, 23.51], [-5.552, 2.115, 23.51], [-7.983, 3.564, 23.51], [-9.842, -0.058, 23.51], [-12.273, 1.391, 23.51], [-14.704, 2.84, 23.51], [-17.135, 4.288, 23.51], [-3.406, 3.202, 23.51], [-5.838, 4.651, 23.51], [-7.697, 1.029, 23.51], [-10.128, 2.478, 23.51], [-12.559, 3.926, 23.51], [-14.418, 0.304, 23.51], [-16.849, 1.753, 23.51]]}, "notes_on_the_results": {"warnings": ["The ceramic's top, from which the height is taken, is at its highest O, and 0.26 Å above the bare face's. Of the atoms in its outer 1 Å, 2 of 6 O have risen by 0.20 to 0.26 Å and 1 of 1 Ta has risen by 0.25 Å. The rest have kept their heights within 0.1 Å."]}, "run_times": ["search of a film's placings with PET-MAD (128 atoms): 270 s on 16 vCPUs (AMD EPYC).", "r²SCAN+rVV10 relaxation of a slab in our DFT code (128 atoms): 1,580 s on 60 vCPUs (Intel Xeon).", "r²SCAN+rVV10 relaxation of a slab in our DFT code, 4 runs (56 to 72 atoms): 77 to 357 s each on 16 vCPUs (AMD EPYC).", "r²SCAN+rVV10 levels of a slab in our DFT code (128 atoms): 118 s on 60 vCPUs (Intel Xeon)."]}